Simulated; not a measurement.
{"formula": "LaPdSn2", "space_group": "P2_1/m", "property": "relaxed structure and formation energy", "method": {"name": "r²SCAN", "program": "dft", "known_error": "On alloys and other crystals with few anions or none in our tests, it missed measured formation enthalpies by 0.05 eV per atom and volumes by 1.5% on average. Its competing phases and elements may have used any of our builds. Put on one zero, their energies agreed within 0.13 meV per atom in nine of ten, but about one magnetic run in fifty ended in another state."}, "notes": ["A learned potential took the relaxation's first steps, and DFT finished it. No distortion of lower symmetry was looked for, except any that an order of spins or orbitals brings, so the crystal may be unstable against one.", "The values with spin–orbit coupling rest on a further run, with no atom moved. All the others leave it out.", "The hull is built from a list of measured and predicted phases of these elements, in the same method. Most of those were relaxed by a learned potential and then loosely by DFT, which in a few left the potential's cell as it was.", "In our tests the cohesive energies of 22 transition metals missed by 0.4 eV per atom on average, and a compound carries its elements' errors in proportion.", "The states at the Fermi level are averaged over about 0.1 eV.", "A label such as Sn1 counts that element's sites, in the structure's order.", "The formation energy is relative to double hcp La, fcc Pd (ferromagnetic in r²SCAN, unlike the real metal; the moments lower that metal by about 10 meV per Pd atom) and grey Sn.", "r²SCAN puts grey tin, the reference for Sn, about 0.1 eV per atom too far below white tin, the metal (against the real difference in Mehl et al., arXiv:2010.07168). So a metal's formation energy can be about 0.1 eV too high for each Sn atom, as our fit to measured intermetallics also finds, with a wide scatter. That changes its energy above the hull only where elemental Sn is a competing phase."], "values": {"formation_energy_eV_per_atom": -0.851, "energy_above_hull_meV_per_atom": 0, "cohesive_energy_eV_per_atom": 4.49, "band_gap_eV": 0.0, "states_at_fermi_level_per_eV_per_atom": 0.4, "unenhanced_sommerfeld_coefficient_mJ_per_K2_per_mol_of_atoms": 0.93, "density_g_per_cm3": 7.9, "volume_Å3_per_atom": 25.36, "magnetic_order": "none", "formation_energy_with_spin_orbit_eV_per_atom": -0.849, "band_gap_with_spin_orbit_eV": 0.0, "states_at_fermi_level_with_spin_orbit_per_eV_per_atom": 0.4, "dimensions_of_bonding": 3, "is_polar": false, "nearest_neighbours_Å": {"Pd–Sn": 2.61, "La–Sn": 3.38}, "neighbours": {"La": "10 Sn at 3.38 to 4.02 Å and 4 Pd (2 at 3.42 and 2 at 3.57 Å)", "Pd": "5 Sn at 2.61 to 2.72 Å and 4 La (2 at 3.42 and 2 at 3.57 Å)", "Sn1": "1 Pd at 2.61 Å, 2 Sn at 2.87 Å and 6 La at 3.38 to 4.02 Å", "Sn2": "4 Pd (1 at 2.69, 2 at 2.70 and 1 at 2.72 Å), 4 Sn (2 at 3.20 and 2 at 3.32 Å) and 4 La (1 at 3.52, 1 at 3.53 and 2 at 3.54 Å) [distorted cuboctahedron]"}, "lowest_mixture_of_other_formulas": [{"formula": "La3Pd4Sn6", "space_group": "Pnma", "share_of_atoms": 0.65, "formation_energy_eV_per_atom": -0.867, "structure_is_from": "the Materials Project"}, {"formula": "La2PdSn4", "space_group": "Pnma", "share_of_atoms": 0.35, "formation_energy_eV_per_atom": -0.807, "structure_is_by_analogy": true}], "energy_above_that_mixture_meV_per_atom": -5}, "structure": {"cell": {"a": 4.605, "b": 4.603, "c": 9.803, "beta": 102.52}, "sites": [["La", "2e", 0.1327, 0.25, 0.2201], ["Pd", "2e", 0.3311, 0.25, 0.6478], ["Sn", "2e", 0.3866, 0.25, 0.9186], ["Sn", "2e", 0.7587, 0.25, 0.4992]], "relaxed_in": "r²SCAN", "before_relaxation": {"source": "a calculated one from the Alexandria database", "space_group": "P2_1/m", "cell": {"a": 4.59, "b": 4.6, "c": 9.907, "beta": 102}, "sites": [["La", "2e", 0.1385, 0.25, 0.2219], ["Pd", "2e", 0.3333, 0.25, 0.6533], ["Sn", "2e", 0.3672, 0.25, 0.9221], ["Sn", "2e", 0.7586, 0.25, 0.499]]}}, "notes_on_the_results": {"notes": ["Another structure of this formula, one from the Materials Project in space group Cmcm, lies 1 meV per atom above the crystal, which counts as a tie, and has nearly the same volume.", "No lower state came from starting with parallel or opposed spins."]}, "run_times": {"relaxation_and_ground_state": ["The learned potential PET-MAD, first guess at the structure, which DFT may not use (8 atoms): 14 s on 4 vCPUs (AMD EPYC).", "r²SCAN single point, 8 runs (8 atoms): from 19 s (168 k-points, light settings) to 62 s (168 k-points, spin-polarised, light settings) on 4 vCPUs (Intel Xeon), summing to 4.7 min.", "r²SCAN single point, 5 runs: from 6 s (8 atoms, 432 k-points) to 27 s (16 atoms, 90 k-points, spin-polarised, light settings) on 16 vCPUs, summing to 79 s.", "r²SCAN relaxation, 2 runs (8 atoms): 17 s (196 k-points, 6 steps) and 19 s (432 k-points, 5 steps) on 16 vCPUs.", "r²SCAN single point with band energies (8 atoms, 252 k-points, bands at 312 k-points): 10 s on 16 vCPUs (AMD EPYC).", "r²SCAN single point with density of states (8 atoms, 96 k-points, 768-point k-mesh for the density of states): 8 s on 16 vCPUs (AMD EPYC).", "r²SCAN+SOC single point with density of states (8 atoms, 96 k-points, 768-point k-mesh for the density of states): 24 s on 16 vCPUs (AMD EPYC).", "Together these used 61 vCPU-minutes."]}}